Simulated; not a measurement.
{"formula": "Ba2YbTaO6", "space_group": "Fm-3m", "property": "the electronic and static permittivities, Born charges and optical vibrations at Γ", "method": {"name": "the dielectric response, starting from the crystal as relaxed in PBE0", "program": "our DFT code", "run_in": "PBE0", "as_run": ["Our DFT code calculated the response to a field and the vibrations at Γ by perturbation theory in PBE0, for the relaxed crystal, in its magnetic order and averaged over that order's domains. The force constants come from a coarser k-mesh than usual, on which soft polar vibrations come out too soft."], "by_quantity": ["birefringence: PBE0, of the electrons alone, at long wavelengths; in size", "refractive index: PBE0, of the electrons alone, at long wavelengths"], "in_general": "Perturbation theory gives the electronic permittivity and, except in most magnets, the Born charges. Where it can't take the ground state's functional, another stands in. Harmonic vibrations give the ions' part. Against measurements, r²SCAN's electronic permittivity was typically 5% off (HSE06's 2%), at worst 31% high or 66% low, and the top frequency 3%. Across 120 crystals, r²SCAN's static permittivity was typically 4% off below 20, and 21% above. Our DFT code gives the electrons' response and force constants. A repeat uses VASP. Our own scripts take slopes where runs give only forces or Berry phases, impose symmetry and sum rules, find the modes, and apply Gonze and Lee's formulas."}, "caution": "Some of these results are doubtful; see the notes after them.", "values": {"electronic_permittivity": 4.09, "static_permittivity": null, "refractive_index": 2.022, "birefringence": 0, "lowest_optical_vibration_at_Γ_in_cm⁻¹": -55, "highest_vibration_at_Γ_without_the_longitudinal_shift_in_cm⁻¹": 838, "highest_vibration_at_Γ_with_the_longitudinal_shift_in_cm⁻¹": 838}, "structure": {"cell": {"a": 8.396}, "sites": [["Ba", "8c", 0.25, 0.25, 0.25], ["Yb", "4a", 0, 0, 0], ["Ta", "4b", 0.5, 0.5, 0.5], ["O", "24e", 0.263, 0, 0]], "relaxed_in": "PBE0", "starting_structure": "a measured one from the Crystallography Open Database"}, "notes_on_the_results": {"notes": ["Our DFT code calculated the response to a field and the vibrations at Γ by perturbation theory in PBE0, for the relaxed crystal, in its magnetic order and averaged over that order's domains. The force constants come from a coarser k-mesh than usual, on which soft polar vibrations come out too soft.", "Electronic permittivity ε∞, with the ions held: 4.09. Well below the gap and above the vibrations, the mean gives a refractive index of 2.022.", "Born charges in e, as means over directions: Ba +2.74, Yb +4.48, Ta +6.61, O −2.76 (principal values −4.41, −1.93 and −1.93).", "The static permittivity is too unsure to count as a result. A vibration at Γ is imaginary, at 55i cm⁻¹, so in PBE0 the crystal would distort, unless zero-point motion or heat holds it. The ions' response holds only at a minimum. Moving the atoms along the vibration at 55i cm⁻¹ would lower the space group to I4/m, R-3 or C2/m, or further, depending on how its components are combined. As calculated, the static permittivity would be 41.7.", "Optical vibrations at Γ, without the longitudinal shift, in cm⁻¹: 55i (×3), 92* (×3), 96 (×3), 175* (×3), 201 (×3), 248* (×3), 388 (×3), 539* (×3), 577 (×2), 838. Those marked * are infrared-active. The lowest one's kinetic energy is 100% O, and the highest one's 100% O. With the field that a long polar wave brings, the polar vibrations reach 701 cm⁻¹ at most, so the highest frequency is still the 838 of one that isn't polar."], "on_the_method": {"caveats": ["The static permittivity is too unsure to count as a result. A vibration at Γ is imaginary, at 55i cm⁻¹, so in PBE0 the crystal would distort, unless zero-point motion or heat holds it."]}}, "run_times": {"this_calculation": ["Our DFT code, PBE0 DFPT Γ-point phonons with their ground state (10 atoms, 3×3×3 k-mesh, spin-polarised): 12 min on 16 vCPUs (AMD EPYC).", "Our DFT code, PBE0 single point (10 atoms, 4×4×4 k-mesh, spin-polarised): 2.2 min on 16 vCPUs (Intel Xeon).", "Our DFT code, PBE0 DFPT permittivity and Born charges with their ground state (10 atoms, 4×4×4 k-mesh, spin-polarised): 3.3 min on 32 vCPUs (AMD EPYC).", "Together these used 5.6 vCPU-hours."]}}